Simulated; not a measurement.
{"formula": "Eu3S2F4", "space_group": "I4/mmm", "property": "electric field gradients and quadrupole couplings", "method": {"name": "r²SCAN", "program": "dft", "known_error": "In our tests on 74 crystals, none a known magnet or with a U, 83 quadrupole couplings lay typically 10% from the measured ones, but small ones can be far off, and in four salts with nearly degenerate d orbitals Fe's Mössbauer splittings were mostly 1.6 to 3 times too large."}, "notes": ["The gradients are for atoms at rest. Vzz is the tensor's principal value of largest size. A coupling is the size of eQVzz/h, for the isotope's tabulated quadrupole moment Q (Stone, IAEA, INDC(NDS)-0833, 2021). A site's number counts its element's sites in the structure's order.", "Spin–orbit coupling is left out, which can move the gradients at and beside Eu. In our tests it moved some heavy elements' by next to nothing, and Bi's in Bi₂Se₃ by over half.", "The gradients are those of the magnetic state, whose order, uneven filling of the orbitals or slight distortion can give a site a gradient or an asymmetry that the structure's symmetry forbids. Where it makes a site's atoms differ, the largest is given. An NQR line leaves out the hyperfine field of that order, which would split it.", "The remaining notes are on the crystal's structure and ground state.", "r²SCAN can make the volume of a compound of divalent Eu 5% too small.", "r²SCAN can choose the wrong magnetic order in a metal."], "caution": "Some of these results are doubtful; see the notes after them.", "structure": {"cell": {"a": 3.972, "c": 19.502}, "sites": [["Eu", "2a", 0, 0, 0], ["Eu", "4e", 0, 0, 0.3416], ["S", "4e", 0, 0, 0.1941], ["F", "8g", 0, 0.5, 0.0683]], "relaxed_in": "r²SCAN", "starting_structure": "a calculated one from the Materials Project"}, "values": {"sites": {"Eu1": {"Vzz_1e21_V_per_m2": null}, "Eu2": {"Vzz_1e21_V_per_m2": null}, "S": {"Vzz_1e21_V_per_m2": -1.58, "asymmetry": 0.0, "Vzz_axis": "along c (towards a neighbouring Eu)", "isotope": "33S", "quadrupole_coupling_size_MHz": 2.66, "highest_NQR_line_MHz": 1.33}, "F": {"Vzz_1e21_V_per_m2": -0.42, "asymmetry": 0.63}}}, "ground_state": {"method": "r²SCAN", "program": "dft", "energy_above_hull_meV_per_atom": 13, "magnetic_order": "ferromagnetic", "kind_of_order_is_decided_in_this_method": false}, "notes_on_the_results": {"notes": ["In 10²¹ V/m², Vzz comes out as +1.43 (asymmetry 0.00) at Eu1 and +3.95 (asymmetry 0.00) at Eu2. That isn't given as a value, since the f shell isn't half full, and this calculation can't be relied on for which of its orbitals are filled.", "By Löwdin's projections, S's p orbital along the axis of Vzz holds 1.57 electrons, and the two across it 1.54 each on average. These counts move charge from anions to cations, so they compare only between sites with like neighbours, and to about 0.03 electron. In our tests an imbalance of under 0.2 electron followed the gradient poorly.", "At F, a coarser mesh of k-points may change the gradient by up to a quarter, or by 0.04 × 10²¹ V/m² where it is small.", "The remaining notes are on the crystal's structure and ground state.", "Its Eu has a moment of about 6 μB, which marks it as trivalent, or nearly so. The real trivalent ion has no moment in its ground state, since its orbital moment, which is left out here, cancels its spin. r²SCAN also puts its one empty majority-spin 4f level at or just above the Fermi level, which closes any real gap or makes it far too narrow.", "The magnetic order is undecided, since the lowest states are too close to rank with confidence.", "r²SCAN puts europium's filled 4f states too high, which often closes a gap, and then makes its magnetic order unreliable. In that functional the crystal's electrons nearly fill whole bands, so the real one may well be a semiconductor."]}, "run_times": {"this_property": ["r²SCAN single point with electric field gradients, 2 runs (9 atoms, spin-polarised): 43 s (1,600 k-points) and 80 s (2,700 k-points) on 16 vCPUs (AMD EPYC).", "r²SCAN single point (9 atoms, 800 k-points, spin-polarised): 37 s on 16 vCPUs (AMD EPYC).", "Together these used 43 vCPU-minutes."]}}